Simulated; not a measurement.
{"formula": "Ta2O5", "space_group": "C2/c", "property": "Bader charges", "method": {"name": "r²SCAN, with Bader's analysis of the density", "program": "our DFT code", "known_error": "In our tests on over 100 crystals, our DFT code's and VASP's mean charges of an element differed by 0.01 e in the median, and by about 0.3 e at most, in perchlorates, where our DFT code's match a calculation with all the electrons."}, "notes": ["Sites are numbered by element in the order of the structure's list, and are given only where an element's atoms differ by 0.05 e or more.", "A Bader charge is not an oxidation state: in a salt it's usually smaller, and in an alloy it also counts how the atoms share the space.", "Our own script averages the atoms' charges, and gives any maximum of the density on a bond between two like atoms of a non-metal or metalloid to those atoms.", "The values leave out spin–orbit coupling.", "The remaining notes are on the crystal's structure and ground state.", "In a wide-gap oxide of Ti, V, Nb, Ta, Mo or W, the gap in r²SCAN is typically 0 to 15% below the measured edge of absorption, by our tests."], "structure": {"cell": {"a": 12.82, "b": 4.867, "c": 5.534, "beta": 103.83}, "sites": [["Ta", "8f", 0.1402, 0.2463, 0.2654], ["O", "4e", 0, 0.1031, 0.25], ["O", "8f", 0.1102, 0.4453, 0.9751], ["O", "8f", 0.2049, 0.0706, 0.6275]], "relaxed_in": "r²SCAN", "starting_structure": "a calculated one from the Open Quantum Materials Database"}, "values": {"mean_charges_e": {"Ta": 3.05, "O": -1.22}, "charges_of_unlike_sites_e": {"O1": -1.18, "O2": -1.15, "O3": -1.3}, "mean_basin_volumes_Å3": {"Ta": 9.2, "O": 13.1}}, "ground_state": {"method": "r²SCAN", "program": "our DFT code", "energy_above_hull_meV_per_atom": 0, "magnetic_order": "none"}, "run_times": {"this_property": ["Our DFT code, r²SCAN single point with Bader charges (14 atoms, 240 k-points): 12 s on 4 vCPUs (AMD EPYC)."]}}